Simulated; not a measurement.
{"formula": "Pb4PuTe5", "space_group": "I4/mmm", "property": "magnetic ground state among collinear orders", "method": {"name": "r²SCAN+rVV10", "program": "dft", "known_error": "On compounds of Ce, Yb and the actinides in our tests, it told rightly whether a magnet has a net moment or is an antiferromagnet in 29 of 41, and gave moments to 30 of 43 that have no magnetic order."}, "notes": ["The moments are spins alone, and a site's is that within a sphere whose radius is about 0.4 of its atom's shortest bond.", "A label such as Te1 counts that element's sites, in the structure's order.", "The values with spin–orbit coupling rest on a further run, with no atom moved and the spins started along c. All the others leave it out. A small change in an actinide's spin doesn't show that the coupling matters little.", "The polarisation is averaged over about 0.1 eV.", "A partly filled 5f shell has several states in r²SCAN, and a calculation can end in one that is up to 0.1 eV per atom above the lowest, with another gap and another ranking of the magnetic orders. In our tests, r²SCAN's volumes for metals with moments on plutonium ran from 6% too small to 10% too large.", "The moments on plutonium are the spins alone, without the orbital moment, which opposes the spin and is usually as large or larger. The real moments on plutonium, and their order, may be quite different, and in many such metals they vanish. With five 5f electrons plutonium's real moment is about 1 μB at most, and with six it is zero, so a larger spin here doesn't mean a larger real moment.", "r²SCAN+rVV10 can give a metal moments that are too large, or that the real one lacks, and can choose the wrong order."], "caution": "Some of these results are doubtful; see the notes after them.", "structure": {"cell": {"a": 4.577, "c": 32.452}, "sites": [["Pb", "4e", 0, 0, 0.2008], ["Pb", "4e", 0, 0, 0.4001], ["Pu", "2a", 0, 0, 0], ["Te", "2b", 0, 0, 0.5], ["Te", "4e", 0, 0, 0.0993], ["Te", "4e", 0, 0, 0.2999]], "relaxed_in": "r²SCAN+rVV10", "starting_structure": "a calculated one from the Alexandria database"}, "values": {"magnetic_order": "ferromagnetic", "kind_of_order_is_decided_in_this_method": false, "net_moment_μB_per_formula_unit": 5.81, "magnetisation_T": 0.2, "site_moments_μB": {"Pu": 5.45, "Te1": -0.07}, "spin_polarisation_at_fermi_level_percent": 36, "with_spin_orbit": {"sizes_of_spin_moments_μB": {"Pu": 5.19}, "net_spin_moment_μB_per_formula_unit": 5.56}, "without_it_on_the_same_k_points": {"sizes_of_spin_moments_μB": {"Pu": 5.44}, "net_spin_moment_μB_per_formula_unit": 5.86}, "list_of_orders": [{"order": "spins opposed in none of the Pu–Pu pairs at 4.57 Å, none at 6.47 Å and all at 16.60 Å", "energy_meV_per_magnetic_atom": -76}, {"order": "parallel spins", "energy_meV_per_magnetic_atom": 0}, {"order": "spins opposed in all of the Pu–Pu pairs at 4.57 Å, none at 6.47 Å and half at 16.60 Å", "energy_meV_per_magnetic_atom": 7.4}, {"order": "spins opposed in half of the Pu–Pu pairs at 4.57 Å, all at 6.47 Å and half at 16.60 Å", "energy_meV_per_magnetic_atom": 23}]}, "ground_state": {"method": "r²SCAN+rVV10", "program": "dft", "energy_above_hull_meV_per_atom": 41}, "notes_on_the_results": {"notes": ["By their coarse meshes of k-points, the list's energies can be several meV off.", "The magnetic order is undecided, since the states that were compared may fill their orbitals differently. The values are for the one that ends lowest. The pairs that Te bridges at over 140° are Pu–Te–Pu at 6.47 Å (180°).", "This is the lowest state found from eight collinear starts. The list's distances and energies, per Pu, are from rougher runs with fewer k-points, on the structure relaxed from parallel spins. With the two compared states relaxed and with the full k-points, the best other state lies 39 meV per Pu higher.", "The rougher runs and the final ones disagree by far more than their k-points explain, so they probably reached different fillings of the orbitals. So the differences from parallel spins in the list aren't couplings of the spins, and the order is in doubt.", "It isn't a half-metal: the minority spin has a gap of 1.27 eV, but the Fermi level lies 0.23 eV above it. DFT can miss strong correlation in the 5f bands of plutonium, so the real states at the Fermi level may be quite different.", "Spin–orbit coupling takes the ground state's density of states at the Fermi level from 0.25 to 0.72 per eV per atom. So large a change may come from a sharp peak, and is then unreliable."]}}